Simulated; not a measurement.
{"formula": "Sr2IrO4", "space_group": "I4_1/acd", "property": "lattice thermal conductivity", "of": {"temperature_K": 300}, "method": {"name": "the phonons' Boltzmann equation with three-phonon, four-phonon and isotope scattering but none by electrons or spins, and wave-like tunnelling between branches, on forces from r²SCAN", "program": "The DFT code, phono3py 4.13 and FourPhonon 1.3, with our own scripts for the force constants", "known_error": "In our test on six metals, against the lattice's part in published calculations that have the electrons' scattering, three came within 15% and three were about 2 to 4 times too high, and four carbides and nitrides that we checked for their high values were 4 to 9 times too high."}, "notes": ["The conductivity is a mean over directions, for the perfect lattice as it is at 0 K, whether or not that survives to this temperature.", "The force constants were fitted to the forces in 50 randomly displaced supercells, without the long-range forces of Born charges, which need a gap.", "The forces are those of the ferromagnetic state that was calculated, at 0 K. Heat that the spins carry is left out, and so is their scattering of phonons. That scattering would lower the lattice's part, above all where the spins are disordered.", "In r²SCAN the crystal has no gap, or one of under 0.1 eV. Heat that electrons carry, which is most of a good metal's, is left out, and so is their scattering of phonons. In our test, InAs, InSb and black phosphorus, whose calculated gaps are under 0.1 eV, came within 13% of their measured conductivities. Cu, TiC and θ-TaN came within 15% of the lattice's part in published calculations that have that scattering, but W was 4 times as high. Al was about 2 to 3.5 times as high as published even without it. TiN, HfN, TaC and NbC, which were checked for their high values, were 4 to 9 times as high as published lattice parts.", "The strongest bonds set the cubic forces' share, which says little of a loosely held atom.", "The carriers' medians are weighted by the heat that each mode carries, and that of the free path needn't be the product of the other two. These medians follow whichever modes still carry the heat, so more scattering can raise them.", "Branches are counted from the lowest at each wavevector.", "The phonons' mesh has 150 wavevectors, and a listed mode's share of the heat is that of all its equivalent wavevectors together. The modes nearest Γ also stand for the longer waves that the mesh misses, so their shares, and those of the lowest frequencies, depend on the mesh. The four-phonon rates are sampled at random, so the lifetime and share of a mode that is scattered mostly that way can be far off.", "Tunnelling between branches is in the conductivity, and is left out of the shares of the heat and of the medians. Tunnelling isn't calculated again for any figure in grains, with one isotope or without four-phonon scattering.", "The grains' walls are taken to scatter every phonon.", "The heat capacity and the diffusivity too are the vibrations' alone.", "The supercells' electrons are smeared by 0.2 eV, which weakens any anomaly that comes from the Fermi surface.", "Wavevectors q are in the reciprocal axes of the conventional cell.", "The values leave out spin–orbit coupling.", "The remaining notes are on the crystal's structure and ground state.", "Without a U, r²SCAN can turn an insulating oxide or halide with moments into a metal.", "The magnetic orders were compared without spin–orbit coupling, which is strong on Ir, and can change which is lowest.", "r²SCAN can give a metal moments that are too large, or that the real one lacks, and can choose the wrong order."], "caution": "The crystal's structure or ground state is in some doubt; see the notes after the results.", "structure": {"origin_choice": 2, "cell": {"a": 5.473, "c": 25.933}, "sites": [["Sr", "16d", 0, 0.25, 0.0503], ["Ir", "8a", 0, 0.25, 0.375], ["O", "16d", 0, 0.25, 0.2952], ["O", "16f", 0.1958, 0.4458, 0.125]], "relaxed_in": "r²SCAN", "starting_structure": "a measured one from the Crystallography Open Database"}, "values": {"conductivity_W_per_m_K": 3.2, "conductivity_by_axis_W_per_m_K": {"a": 3.2, "b": 3.2, "c": 3.1}, "isotopically_pure_conductivity_W_per_m_K": 3.2, "conductivity_in_100_nm_grains_W_per_m_K": 2.5, "lattice_thermal_diffusivity_mm2_per_s": 1.3, "isochoric_heat_capacity_MJ_per_m3_K": 2.49, "heat_carriers": {"median_free_path_nm": 17, "median_speed_km_per_s": 2.5, "median_lifetime_ps": 5.9, "percent_of_heat_capacity_that_carries_half_the_heat": 0.7}, "frequency_below_which_heat_is_carried_cm-1": {"50%": 64, "90%": 184}, "percent_of_heat_by_frequency_cm-1": {"0 to 50": 45, "50 to 100": 28, "100 to 150": 12, "150 to 200": 6, "200 to 250": 1, "250 to 300": 1, "300 to 350": 1, "350 to 400": 1, "over 400": 5}, "percent_of_heat_by_branch": {"1": 16, "2": 23, "3": 12, "4": 2, "5": 11, "6": 1, "7 to 84": 34}, "modes_that_carry_the_most_heat": [{"branch": 3, "at": "q = (0, 0, 1/3)", "equivalent_wavevectors": 2, "frequency_cm-1": 24, "speed_km_per_s": 5.6, "lifetime_ps": 92, "percent_of_heat": 8.2}, {"branch": 2, "at": "q = (1/5, 0, 1/3)", "equivalent_wavevectors": 8, "frequency_cm-1": 42, "speed_km_per_s": 2.8, "lifetime_ps": 21, "percent_of_heat": 7.2}, {"branch": 2, "at": "q = (1/5, 0, 0)", "equivalent_wavevectors": 4, "frequency_cm-1": 41, "speed_km_per_s": 2.8, "lifetime_ps": 27, "percent_of_heat": 5.5}, {"branch": 5, "at": "q = (1/5, 0, 0)", "equivalent_wavevectors": 4, "frequency_cm-1": 65, "speed_km_per_s": 4.9, "lifetime_ps": 6.8, "percent_of_heat": 4.2}, {"branch": 1, "at": "q = (1/5, 0, 1/3)", "equivalent_wavevectors": 8, "frequency_cm-1": 35, "speed_km_per_s": 2.9, "lifetime_ps": 10, "percent_of_heat": 4.0}, {"branch": 5, "at": "q = (1/5, 0, 1/3)", "equivalent_wavevectors": 8, "frequency_cm-1": 67, "speed_km_per_s": 4.4, "lifetime_ps": 4.1, "percent_of_heat": 3.5}, {"branch": 2, "at": "q = (1/5, 0, 2/3)", "equivalent_wavevectors": 8, "frequency_cm-1": 46, "speed_km_per_s": 2.7, "lifetime_ps": 11, "percent_of_heat": 2.8}, {"branch": 1, "at": "q = (1/5, 0, 2/3)", "equivalent_wavevectors": 8, "frequency_cm-1": 44, "speed_km_per_s": 2.9, "lifetime_ps": 9.4, "percent_of_heat": 2.7}], "heat_capacity_weighted_anharmonic_linewidth_percent_of_frequency": 3.8, "cubic_forces_at_classical_thermal_displacements_percent_of_harmonic": 17, "four_phonon_percent_of_heat_carrying_phonons_scattering": 16, "tunnelling_percent_of_conductivity": 16}, "measured": ["Measured: thermal conductivity 2 W/(m K) (polycrystal, 295 K, PPMS thermal transport option)."], "ground_state": {"method": "r²SCAN", "program": "dft", "energy_above_hull_meV_per_atom": 7, "magnetic_order": "ferromagnetic", "kind_of_order_is_decided_in_this_method": false}, "notes_on_the_results": {"notes": ["The conductivity would be 17% higher without four-phonon scattering, and 1% higher in the relaxation-time approximation.", "A separate calculation of its harmonic spectrum, by frozen waves, found no imaginary mode at its own wavevectors.", "The remaining notes are on the crystal's structure and ground state.", "The magnetic order is undecided, since the lowest states are too close to rank with confidence.", "The Ir ions lie on a symmetry axis and, by a rough count from the net moment, may have their d level partly filled. Uniform strains that split it led to no clearly lower state, but no run started from a Jahn–Teller distortion that alternates from ion to ion. So r²SCAN could have missed a gap that needs such a distortion, or an order of the orbitals or charges.", "The ground state's Fermi level lies about 0.7 eV below a gap of about 0.8 eV, with 4 holes between them for every 28 atoms.", "Spin–orbit coupling takes the ground state's largest spin moment from 0.45 to 0.09 μB."]}, "run_times": {"this_property": ["Drawing of randomly displaced supercells: 2 s on 4 vCPUs (AMD EPYC).", "r²SCAN single point, 52 runs (spin-polarised): from 4.0 min (84 atoms, 16 k-points) to 91 min (140 atoms, 16 k-points) on 16 vCPUs (AMD EPYC), summing to 19 h.", "r²SCAN single point, 2 runs (140 atoms, 3×3×3 k-mesh, spin-polarised): 21 to 28 min each on 32 vCPUs (AMD EPYC).", "phono3py and FourPhonon, phonon Boltzmann transport with three-phonon scattering and randomly sampled four-phonon processes, after a fit of force constants to given forces (28 atoms, 150 three-phonon q-points): 4.8 min on 16 vCPUs (Intel Xeon).", "Together these used 337 vCPU-hours."]}}